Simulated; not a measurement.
{"formula": "Bi7Ta3O18", "space_group": "P1", "property": "point defect", "of": {"defect": "Sn on Bi's site", "site": ["Bi", "1a", 0.9013, 0.7033, 0.4116]}, "method": {"name": "HSE06 supercell at one k-point, with the atoms held where r²SCAN left them after a search in PBEsol, and corrected for its size", "program": "VASP 6.6.1, with our DFT code for the band gap and the permittivities, and pydefect 0.10.1 for the correction", "known_error": "Twenty donors' levels were 0.13 eV from measured ones on average, but the eight deeper than 0.1 eV were 0.3 off and the worst 1.2."}, "notes": ["Only the nearest neighbours are listed, so longer bonds may be left out.", "In such a compound of Bi and Ta, HSE06's gap may be too wide as well as too narrow, and the levels' depths err with it.", "The remaining notes are on the crystal's structure and ground state.", "With spin–orbit coupling a gap in r²SCAN is usually too narrow, so it needn't be nearer the real one than the gap without."], "caution": "The crystal's structure or ground state is in some doubt; see the notes after the results.", "structure": {"cell": {"a": 6.655, "b": 7.613, "c": 16.687, "alpha": 103.15, "beta": 94.23, "gamma": 90.06}, "sites": [["Bi", "1a", 0, 0, 0], ["Bi", "1a", 0.0025, 0.4811, 0.9764], ["Bi", "1a", 0.132, 0.0336, 0.5845], ["Bi", "1a", 0.1297, 0.5413, 0.6197], ["Bi", "1a", 0.2998, 0.9045, 0.7992], ["Bi", "1a", 0.3573, 0.3889, 0.7959], ["Bi", "1a", 0.4681, 0.7556, 0.016], ["Bi", "1a", 0.4751, 0.2534, 0.0173], ["Bi", "1a", 0.6162, 0.8046, 0.616], ["Bi", "1a", 0.6292, 0.2927, 0.5884], ["Bi", "1a", 0.669, 0.0984, 0.2009], ["Bi", "1a", 0.7206, 0.5939, 0.1897], ["Bi", "1a", 0.9013, 0.7033, 0.4116], ["Bi", "1a", 0.9587, 0.2159, 0.4048], ["Ta", "1a", 0.1915, 0.8427, 0.188], ["Ta", "1a", 0.1952, 0.341, 0.1902], ["Ta", "1a", 0.418, 0.4611, 0.4167], ["Ta", "1a", 0.4237, 0.9566, 0.4119], ["Ta", "1a", 0.828, 0.6462, 0.7936], ["Ta", "1a", 0.8334, 0.1417, 0.7908], ["O", "1a", 0.1228, 0.579, 0.7598], ["O", "1a", 0.1276, 0.1781, 0.7781], ["O", "1a", 0.1179, 0.505, 0.434], ["O", "1a", 0.1239, 0.9272, 0.4443], ["O", "1a", 0.1348, 0.5978, 0.2007], ["O", "1a", 0.1625, 0.3143, 0.0606], ["O", "1a", 0.1655, 0.739, 0.0616], ["O", "1a", 0.2421, 0.0777, 0.1605], ["O", "1a", 0.2882, 0.8222, 0.6656], ["O", "1a", 0.303, 0.9275, 0.2993], ["O", "1a", 0.3086, 0.9812, 0.9652], ["O", "1a", 0.3179, 0.3677, 0.2978], ["O", "1a", 0.316, 0.4717, 0.9347], ["O", "1a", 0.333, 0.3243, 0.6473], ["O", "1a", 0.3575, 0.2192, 0.4375], ["O", "1a", 0.4568, 0.9779, 0.5372], ["O", "1a", 0.4601, 0.563, 0.5369], ["O", "1a", 0.4711, 0.6983, 0.3952], ["O", "1a", 0.4912, 0.3664, 0.156], ["O", "1a", 0.4913, 0.7872, 0.1577], ["O", "1a", 0.5472, 0.1005, 0.8026], ["O", "1a", 0.553, 0.7032, 0.8035], ["O", "1a", 0.6449, 0.0378, 0.0725], ["O", "1a", 0.6947, 0.0068, 0.4012], ["O", "1a", 0.6992, 0.4034, 0.4058], ["O", "1a", 0.7378, 0.5294, 0.0644], ["O", "1a", 0.7766, 0.5397, 0.6687], ["O", "1a", 0.7744, 0.1382, 0.6723], ["O", "1a", 0.798, 0.41, 0.8208], ["O", "1a", 0.8812, 0.7813, 0.5385], ["O", "1a", 0.8872, 0.8817, 0.764], ["O", "1a", 0.9038, 0.1604, 0.912], ["O", "1a", 0.9113, 0.8939, 0.197], ["O", "1a", 0.9153, 0.2987, 0.2016], ["O", "1a", 0.9311, 0.7474, 0.9066], ["O", "1a", 0.9693, 0.2572, 0.533]], "relaxed_in": "r²SCAN", "starting_structure": "a measured one from the Crystallography Open Database"}, "values": {"host_band_gap_eV": 3.66, "stable_charges": [1, -1], "transition_levels": [{"charges": "+1/-1", "above_valence_band_eV": 1.69, "below_conduction_band_eV": 1.98}]}, "ground_state": {"method": "r²SCAN", "program": "our DFT code", "energy_above_hull_meV_per_atom": 3, "magnetic_order": "none"}, "notes_on_the_results": {"notes": ["Charges from +1 to −1 were calculated, in a supercell of 112 atoms whose images lie 10.1 Å apart. There, at one mean-value k-point, away from Γ, VASP relaxed nine defect structures with PBEsol, and then, with r²SCAN, the best at each charge that the defect held. A relaxation stops, often at its first step in the second functional, once it is predicted to gain under 4 meV more in the first or 8 meV in the second, and that gain is counted. One that runs out of steps may have up to 50 meV left. The size correction (after Kumagai and Oba) uses a static permittivity of 36 to 100 by axis. Of three sites it is on the one that is lowest at a charge of −1, by 0.49 and 0.52 eV in PBEsol. Its other charges were started only there, and on another site its levels may differ. Of the 14 sites that Bi has, only three were calculated.", "VASP then ran HSE06 on three of the defect's structures and on the perfect cell, with the atoms held. Those are the states that were stable in r²SCAN or might become so, and the hybrid hasn't tested any other charge. The valence-band top is the perfect cell's highest level, moved by r²SCAN's step from its k-point to the true top, and the gap of 3.7 eV is HSE06's by our DFT code. These values leave out spin–orbit coupling, which narrows the ground state's gap by 0.33 eV.", "As the Fermi level rises through the gap, the defect's charge goes from +1 to −1. (+1/−1) lies 1.69 eV above the valence-band top and 1.98 eV below the conduction-band bottom. It takes more than one electron at once (negative U), and there the charge 0 lies 0.39 eV higher.", "Counting from the valence-band top, the study from r²SCAN's energies, in the same gap, has (+1/−1) at 1.67 eV.", "At a charge of −1, it has 3 O at 2.12 to 2.17 Å, where Bi had 3 O at 2.08 to 2.20 Å. At a charge of +1, it has 5 O at 1.99 to 2.12 Å, where Bi had 3 O at 2.08 to 2.20 Å, and lies 0.3 Å off the site, and 3 O atoms have moved 0.7 to 0.9 Å off their sites.", "The remaining notes are on the crystal's structure and ground state.", "The ground state's band edges weren't searched for again with spin–orbit coupling, so its gap with that may be too wide.", "Without spin–orbit coupling, a wide gap in r²SCAN of an oxide of Bi is typically within about 10% of the measured edge of absorption."]}, "run_times": {"this_property": ["Our DFT code, r²SCAN single point (56 atoms, 12 k-points): 28 s on 16 vCPUs (AMD EPYC).", "Our DFT code, HSE06 single point with band energies (56 atoms, 9 k-points, bands at 3 k-points): 6.4 min on 32 vCPUs (AMD EPYC).", "Our DFT code, r²SCAN single point with band energies (56 atoms, 32 k-points, bands at 4 k-points): 45 s on 16 vCPUs (AMD EPYC).", "Our DFT code, r²SCAN DFPT Γ-point phonons, permittivity and Born charges with their ground state (56 atoms, 12 k-points, further k-points of its own for the field's response): 12 min on 16 vCPUs (AMD EPYC).", "pydefect, finite-size charge corrections, 10 runs: 2 to 3 s each on 4 vCPUs, summing to 25 s.", "Its runs, timed or not, include those on the perfect crystal, and the semilocal search for the defect's structures."]}}